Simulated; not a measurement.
{"material": "amorphous SiO₂/largely crystalline HfO₂ with an oxide layer of 75% Nb and 25% Mo", "family": "dipole layers between amorphous silica and largely crystalline hafnia", "design": {"dopant": "Mo", "codopant": "Nb", "share": 75}, "added_cations_1e14_per_cm2": {"Mo": 1.81, "Nb": 5.44}, "method": "Learned potentials made this structure. NEP89 quenched the two films, and PET-MAD relaxed them, and then, with every mass set to 25 u, melted the middle of the stack at 5000 K, held it at 3200 K for 4.5 ps, cooled it to 1400 K in 9 ps and then to 100 K, and relaxed it. r²SCAN at 500 eV (PAW, Γ point, dipole correction) then relaxed it for up to 12 steps, towards 0.12 eV/Å. Atoms tagged 0 stayed where the potentials put them, and those tagged 2 moved as one body. The undoped stacks' and crystalline oxides' values were calculated beforehand in the DFT code, with the same PAW files. A threshold shift is the vacuum step of a blank, which is the same stack with a layer of HfO₂, less this stack's.", "check_against_measurements": "This method missed its check: for six elements, differences between mean shifts were 0.32 V off, where 0.25 was allowed and predicting no change gives 0.44. That supports a large change's direction, and not its size. The other quantities are unchecked. No measured shift was compared for Mo. No measured shift was compared for Nb.", "limits": "There is no silicon channel, gate metal or fixed charge, and the layer was put at the interface by hand. The potentials have no explicit long-range electrostatics. PET-MAD's energies favour large dipoles more than r²SCAN's do, so it probably exaggerates differences between layers. The slab's free faces can set its gap. The melt's height is fixed by an assumed volume for each oxide, which the added thickness mostly repeats.", "note": "This is one small glass. Its step scatters from glass to glass by 0.6 to 1.2 V, depending on the layer, so only the mean of many is a prediction. A state's shares are as the DFT code divides it among the atoms, and another division would give other shares.", "zero_of_the_shifts": "The blank only adds HfO₂ to HfO₂, which should shift nothing, yet its vacuum step lies 0.26 ± 0.05 V from that of the stack with no layer, for an unknown cause. So the zero of these shifts is unsure by about that much, and those from the blank were mostly more negative than the measured ones. This layer's mean shift is negative from the blank and positive from the stack with no layer, so the calculation doesn't show which way it moves a threshold.", "threshold_shift_of_all_cells_V": {"mean": -0.178, "standard_error": 0.065, "cells": 124, "mean_from_the_stack_with_no_layer": 0.084}, "left_out_of_the_mean_because": "the gap was under 0.2 eV", "r2SCAN": {"vacuum_step_hafnia_less_silica_eV": -1.951, "slab_gap_eV": 0.046, "highest_filled_state_shares": {"O": 0.93, "Si": 0.06, "Hf": 0.0, "Nb": 0.0, "Mo": 0.0}, "lowest_empty_state_shares": {"O": 0.36, "Si": 0.01, "Hf": 0.01, "Nb": 0.21, "Mo": 0.42}, "threshold_shift_V": 0.366, "largest_force_left_eV_per_angstrom": 0.105, "dopants": {"Mo": {"effective_coordination_number": 4.15, "oxygen_bond_angstrom": 1.82, "share_of_its_oxygens_on_Si": 0.11, "share_of_its_oxygens_on_Hf": 0.67}, "Nb": {"effective_coordination_number": 4.63, "oxygen_bond_angstrom": 1.925, "share_of_its_oxygens_on_Si": 0.21, "share_of_its_oxygens_on_Hf": 0.62}}, "Si_O_Si_bridges": 43, "oxygens_on_one_Si": 10, "O_O_bonds": 0}, "structure_from_the_learned_potentials": {"cell_angstrom": [10.5, 10.5, 30.0], "elements": "O O Si O O O O Si O O O Si O O O Si O Si Si O O O O O O O Si O Si Si O O O Si O O Si O Si O Si O O O O Si O O Si O Si O O O O Si O O Si O O Si Si O O Si Si O Si Si O O O Hf O Hf O Hf Hf Hf Hf Hf O O O O O Hf O O O O O O O Hf O Hf O Hf O Hf O O Hf O Hf O Hf O O O Hf O O O O Hf O O O O O Hf O Hf Hf O O O Hf O Hf O O O O Hf O Hf O O O O O O O Nb Nb O O O O Nb Mo Nb O O O O O O Nb O O O O O O Nb Mo O O", "tags": "01110110011110011111010011011001010100000110011000001100011110110000110111122212122222121112121122212221112212111122212212121121121111112222212111111111111111111111111111111", "positions_angstrom": [[8.967, 6.445, 8.244], [9.028, 1.546, 13.505], [1.383, 3.317, 11.907], [4.688, 7.032, 9.675], [9.405, 0.626, 8.13], [8.027, 4.696, 12.748], [9.196, 5.136, 10.37], [9.169, 3.607, 6.375], [5.308, 5.463, 5.416], [2.638, 7.267, 11.391], [8.884, 7.518, 12.563], [7.454, 7.672, 11.768], [9.316, 6.569, 15.574], [7.286, 8.563, 8.007], [1.901, 3.538, 7.657], [9.696, 1.537, 11.995], [7.249, 0.369, 9.531], [2.065, 4.358, 9.034], [8.824, 0.016, 9.515], [2.959, 9.281, 9.709], [4.008, 9.13, 7.496], [3.641, 4.725, 9.231], [6.119, 5.39, 7.849], [0.86, 5.498, 8.917], [4.645, 8.828, 11.61], [8.891, 1.338, 16.163], [3.455, 10.267, 8.492], [5.328, 4.334, 13.034], [3.749, 8.089, 10.48], [6.698, 5.622, 6.297], [3.082, 10.198, 5.334], [9.482, 0.323, 10.984], [2.336, 0.606, 7.668], [9.512, 2.202, 14.92], [7.866, 4.524, 5.95], [8.957, 2.758, 11.244], [9.377, 0.523, 6.503], [7.292, 7.122, 5.941], [1.704, 3.716, 6.054], [3.676, 7.601, 5.201], [1.979, 0.696, 6.073], [0.801, 1.819, 12.129], [7.142, 9.24, 11.926], [3.804, 6.419, 7.381], [4.608, 0.813, 9.015], [3.834, 4.346, 13.664], [6.193, 2.874, 9.709], [8.884, 2.026, 6.05], [8.414, 7.812, 8.918], [9.402, 3.874, 7.96], [4.685, 5.792, 8.572], [0.396, 0.261, 5.925], [1.701, 3.47, 10.338], [2.714, 3.6, 12.789], [2.661, 4.949, 5.491], [9.754, 5.168, 8.865], [0.123, 4.007, 5.692], [0.187, 4.343, 12.373], [5.696, 9.939, 12.119], [0.675, 6.995, 13.627], [7.583, 7.279, 10.237], [7.172, 8.71, 6.374], [9.186, 4.276, 11.702], [5.564, 0.862, 11.436], [8.358, 9.813, 6.004], [4.127, 9.036, 5.88], [3.829, 6.07, 5.798], [2.122, 2.226, 5.497], [6.627, 5.26, 13.299], [5.932, 1.343, 9.866], [5.762, 9.239, 5.708], [9.39, 8.965, 9.404], [0.333, 9.749, 21.142], [7.092, 1.573, 17.495], [5.572, 1.572, 18.868], [3.856, 9.409, 23.264], [0.354, 5.528, 24.744], [2.103, 1.573, 24.368], [10.184, 0.589, 17.728], [7.351, 4.165, 23.274], [7.589, 8.293, 18.546], [2.104, 6.825, 24.372], [9.094, 5.575, 22.793], [7.356, 7.973, 24.799], [9.091, 0.324, 22.781], [0.353, 7.971, 24.795], [4.151, 9.359, 21.199], [0.353, 4.162, 23.27], [3.905, 3.59, 15.13], [0.096, 9.535, 16.556], [0.641, 2.389, 17.626], [5.606, 8.295, 22.984], [5.583, 10.047, 13.748], [2.102, 5.574, 22.789], [3.636, 3.101, 17.634], [2.03, 2.776, 16.154], [7.351, 2.72, 24.797], [7.353, 9.411, 23.265], [9.1, 3.049, 22.981], [2.187, 6.253, 17.136], [9.102, 8.295, 22.98], [0.352, 9.41, 23.266], [7.348, 0.278, 24.739], [1.605, 7.847, 18.463], [4.992, 4.308, 16.789], [5.966, 1.032, 15.878], [9.099, 1.574, 24.367], [5.602, 3.048, 22.983], [1.746, 0.831, 20.694], [5.605, 5.577, 22.791], [3.666, 4.179, 21.006], [7.33, 9.476, 21.155], [0.172, 3.58, 19.326], [6.922, 3.592, 17.011], [3.855, 0.275, 24.738], [2.105, 3.045, 22.978], [0.354, 2.718, 24.79], [8.817, 0.588, 20.737], [5.6, 0.325, 22.779], [3.854, 7.97, 24.795], [5.811, 8.965, 19.282], [2.104, 8.295, 22.98], [7.33, 9.882, 17.249], [5.605, 6.824, 24.377], [4.106, 5.99, 17.054], [5.299, 7.711, 20.837], [5.601, 1.571, 24.368], [1.539, 5.132, 18.834], [6.977, 6.766, 20.02], [0.345, 0.278, 24.737], [5.665, 0.281, 20.593], [6.746, 5.351, 14.976], [2.119, 5.716, 20.715], [7.339, 6.445, 17.498], [9.217, 9.727, 19.124], [0.801, 7.3, 20.868], [7.35, 5.528, 24.755], [9.102, 6.825, 24.376], [3.85, 2.717, 24.797], [3.854, 4.162, 23.271], [2.1, 0.322, 22.785], [9.496, 7.4, 18.96], [3.853, 5.527, 24.746], [3.766, 6.745, 20.285], [0.07, 9.536, 14.067], [5.14, 8.746, 16.066], [5.461, 4.359, 18.949], [7.261, 4.977, 19.378], [2.393, 7.362, 13.26], [8.977, 4.55, 18.445], [7.847, 8.854, 14.834], [3.467, 5.916, 13.908], [10.485, 1.842, 20.598], [9.487, 8.053, 14.226], [6.286, 9.793, 15.438], [1.622, 9.605, 15.384], [7.168, 1.528, 20.965], [2.435, 0.605, 16.054], [2.123, 7.84, 15.85], [7.475, 4.249, 20.954], [3.876, 1.38, 20.76], [8.685, 1.63, 18.751], [8.25, 5.204, 16.234], [0.617, 2.2, 14.903], [1.565, 4.706, 16.138], [1.249, 10.358, 18.98], [2.129, 2.59, 19.624], [9.042, 3.75, 15.291], [2.647, 9.14, 13.706], [4.011, 2.923, 19.62], [0.349, 8.423, 19.558], [6.422, 6.717, 12.611], [0.507, 4.41, 21.094]]}, "structure_after_r2SCAN": {"cell_angstrom": [10.5, 10.5, 30.0], "elements": "O O Si O O O O Si O O O Si O O O Si O Si Si O O O O O O O Si O Si Si O O O Si O O Si O Si O Si O O O O Si O O Si O Si O O O O Si O O Si O O Si Si O O Si Si O Si Si O O O Hf O Hf O Hf Hf Hf Hf Hf O O O O O Hf O O O O O O O Hf O Hf O Hf O Hf O O Hf O Hf O Hf O O O Hf O O O O Hf O O O O O Hf O Hf Hf O O O Hf O Hf O O O O Hf O Hf O O O O O O O Nb Nb O O O O Nb Mo Nb O O O O O O Nb O O O O O O Nb Mo O O", "tags": "01110110011110011111010011011001010100000110011000001100011110110000110111122212122222121112121122212221112212111122212212121121121111112222212111111111111111111111111111111", "positions_angstrom": [[8.967, 6.445, 8.244], [9.248, 1.469, 13.483], [1.56, 3.235, 11.86], [4.754, 7.04, 9.647], [9.405, 0.626, 8.13], [8.304, 4.658, 12.855], [9.273, 5.128, 10.404], [9.169, 3.607, 6.375], [5.308, 5.463, 5.416], [2.646, 7.166, 11.282], [9.07, 7.57, 12.501], [7.579, 7.624, 11.806], [9.542, 6.476, 15.494], [7.286, 8.563, 8.007], [1.901, 3.538, 7.657], [9.854, 1.488, 11.951], [7.254, 0.338, 9.604], [2.071, 4.369, 9.017], [8.827, 0.01, 9.512], [3.02, 9.281, 9.742], [4.008, 9.13, 7.496], [3.634, 4.756, 9.245], [6.119, 5.39, 7.849], [0.86, 5.498, 8.917], [4.655, 8.634, 11.712], [9.296, 1.202, 16.115], [3.455, 10.267, 8.492], [5.594, 4.244, 12.942], [3.784, 8.047, 10.459], [6.698, 5.622, 6.297], [3.082, 10.198, 5.334], [9.549, 0.292, 10.954], [2.336, 0.606, 7.668], [9.834, 2.097, 14.859], [7.866, 4.524, 5.95], [9.124, 2.741, 11.253], [9.377, 0.523, 6.503], [7.292, 7.122, 5.941], [1.704, 3.716, 6.054], [3.676, 7.601, 5.201], [1.979, 0.696, 6.073], [0.964, 1.741, 12.064], [7.164, 9.163, 11.985], [3.804, 6.419, 7.381], [4.608, 0.813, 9.015], [4.083, 4.24, 13.521], [6.165, 2.829, 9.906], [8.884, 2.026, 6.05], [8.414, 7.812, 8.918], [9.402, 3.874, 7.96], [4.685, 5.792, 8.572], [0.396, 0.261, 5.925], [1.755, 3.423, 10.285], [2.945, 3.472, 12.681], [2.661, 4.949, 5.491], [9.754, 5.168, 8.865], [0.123, 4.007, 5.692], [0.396, 4.285, 12.365], [5.692, 9.798, 12.177], [0.86, 6.929, 13.583], [7.622, 7.261, 10.262], [7.172, 8.71, 6.374], [9.382, 4.248, 11.721], [5.487, 0.689, 11.465], [8.358, 9.813, 6.004], [4.127, 9.036, 5.88], [3.829, 6.07, 5.798], [2.122, 2.226, 5.497], [6.865, 5.148, 13.375], [5.909, 1.306, 9.94], [5.762, 9.239, 5.708], [9.396, 8.958, 9.39], [0.702, 9.581, 21.027], [7.515, 1.439, 17.478], [5.928, 1.446, 18.772], [4.224, 9.233, 23.134], [0.723, 5.352, 24.613], [2.472, 1.396, 24.237], [10.629, 0.429, 17.605], [7.72, 3.989, 23.144], [7.921, 8.201, 18.562], [2.473, 6.648, 24.242], [9.463, 5.399, 22.662], [7.725, 7.796, 24.668], [9.46, 0.148, 22.65], [0.722, 7.794, 24.664], [4.48, 9.194, 21.09], [0.722, 3.986, 23.139], [4.191, 3.499, 14.996], [0.357, 9.295, 16.477], [1.028, 2.274, 17.513], [5.975, 8.118, 22.853], [5.634, 9.914, 13.821], [2.471, 5.398, 22.658], [4.008, 2.956, 17.475], [2.366, 2.686, 16.029], [7.72, 2.544, 24.666], [7.722, 9.235, 23.134], [9.469, 2.872, 22.85], [2.526, 6.111, 17.028], [9.472, 8.118, 22.85], [0.721, 9.234, 23.135], [7.717, 0.102, 24.608], [1.889, 7.677, 18.311], [5.379, 4.209, 16.606], [6.412, 1.039, 15.819], [9.468, 1.398, 24.236], [5.971, 2.872, 22.852], [2.158, 0.667, 20.568], [5.974, 5.4, 22.66], [4.013, 4.008, 20.881], [7.741, 9.286, 20.963], [0.49, 3.379, 19.212], [7.306, 3.523, 17.139], [4.224, 0.099, 24.607], [2.474, 2.869, 22.847], [0.723, 2.542, 24.659], [9.225, 0.449, 20.616], [5.97, 0.149, 22.648], [4.223, 7.793, 24.664], [6.086, 8.799, 19.196], [2.473, 8.119, 22.85], [7.658, 9.829, 17.294], [5.974, 6.648, 24.246], [4.436, 5.834, 16.928], [5.589, 7.515, 20.712], [5.97, 1.394, 24.237], [1.863, 4.949, 18.707], [7.257, 6.584, 19.943], [0.714, 0.101, 24.606], [6.005, 0.107, 20.458], [6.915, 5.075, 15.059], [2.455, 5.512, 20.583], [7.671, 6.368, 17.473], [9.624, 9.628, 18.999], [1.211, 7.142, 20.769], [7.719, 5.352, 24.624], [9.471, 6.649, 24.246], [4.219, 2.541, 24.666], [4.222, 3.985, 23.14], [2.469, 0.146, 22.654], [9.789, 7.264, 19.002], [4.222, 5.351, 24.616], [4.06, 6.591, 20.119], [0.262, 9.478, 14.025], [5.381, 8.807, 16.256], [5.725, 4.268, 18.846], [7.558, 4.835, 19.175], [2.569, 7.26, 13.153], [9.383, 4.507, 18.186], [8.014, 8.771, 14.828], [3.667, 5.801, 13.741], [10.904, 1.672, 20.556], [9.69, 8.008, 14.182], [6.509, 9.742, 15.438], [1.878, 9.433, 15.304], [7.534, 1.327, 20.818], [2.6, 0.452, 16.023], [2.447, 7.665, 15.701], [7.894, 4.052, 20.709], [4.25, 1.235, 20.633], [9.188, 1.593, 18.68], [8.661, 5.06, 16.283], [0.934, 2.138, 14.785], [1.858, 4.6, 16.014], [1.65, 10.181, 18.876], [2.486, 2.427, 19.496], [9.351, 3.629, 15.271], [2.754, 9.066, 13.575], [4.367, 2.784, 19.448], [0.701, 8.262, 19.481], [6.674, 6.642, 12.758], [0.849, 4.231, 20.972]]}, "run_times": ["melt and quench of 2 cells with the learned potential PET-MAD, 64 runs (173 atoms): 2,499 to 8,274 s each on 4 vCPUs (AMD EPYC, Intel Xeon).", "r²SCAN relaxation, 127 runs (173 atoms): 129 to 1,338 s each on 16 vCPUs (AMD EPYC, Intel Xeon).", "HSE06 single point, 4 runs (173 atoms): 445 to 1,099 s each on 16 vCPUs (AMD EPYC, Intel Xeon)."]}